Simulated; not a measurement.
{"series": "Ions by the loss of NH2 from Zr(NH2)2(NMe2)ₙ, in the gas", "what_changes": "the number of NMe2 ligands, n", "about": "These values are gathered from the members' own records, and the series may have further members that aren't given here. A pair of members is compared in the methods that have both. The methods disagree on it if two put it in opposite orders, each by more than any stated margin, and it's otherwise too close to tell if one is within that margin. Signs are counted likewise. A percentage is null where the mean size is within the margin. Agreement between methods doesn't show that they're right.", "quantities": [{"quantity": "the threshold at 0 K of dissociative attachment, with the electron on what is lost, in eV", "methods_and_checks": ["A threshold is the least energy that an electron has to bring for the parts at rest, with no barrier or resonance calculated, and a negative one means that the step gives out energy. Single points in PySCF, in a triple-zeta basis with diffuse functions (quadruple zeta for CCSD(T)), on ωB97X-D3(BJ) structures, with a shared spin–orbit shift and, unless the value is vertical, zero-point energy. A member may never have been made. Each ion has the lowest form that any start reached. Other isomers weren't searched for, and may lie lower. Thresholds of attachment aren't checked against measurements."], "members": [{"member": "e⁻ + Zr(NH2)2 → Zr(NH2) + NH2⁻", "note": "The methods disagree on the spin of Zr(NH2)2: the triplet is lower in PBE0-D3(BJ) and r²SCAN-D4, by up to 0.05 eV. The relaxed Zr(NH2)2 is taken as the singlet in every method. The methods disagree on the spin of Zr(NH2): the quartet is lower in PBE0-D3(BJ) and r²SCAN-D4, by up to 0.06 eV. The relaxed Zr(NH2) is taken as the doublet in every method. Its own record has more doubts.", "ωB97M-V": 3.57, "PBE0-D3(BJ)": 3.78, "r²SCAN-D4": 3.74, "B2GP-PLYP-D3(BJ)": 3.62, "CCSD(T)": 3.47}, {"member": "e⁻ + Zr(NH2)2(NMe2) → Zr(NH2)(NMe2) + NH2⁻", "note": "The methods disagree on the spin of Zr(NH2)(NMe2): the triplet is lower in PBE0-D3(BJ) and r²SCAN-D4, by up to 0.04 eV. The relaxed Zr(NH2)(NMe2) is taken as the singlet in every method. In ωB97M-V, Zr(NH2)(NMe2) is a mixture of spins (⟨S²⟩ is 0.56, against 0.00 for a pure singlet), and no energy is corrected for that.", "ωB97M-V": 3.82, "PBE0-D3(BJ)": 3.9, "r²SCAN-D4": 3.85, "B2GP-PLYP-D3(BJ)": 3.91, "CCSD(T)": 3.79}, {"member": "e⁻ + Zr(NH2)2(NMe2)2 → Zr(NH2)(NMe2)2 + NH2⁻", "ωB97M-V": 3.61, "PBE0-D3(BJ)": 3.55, "r²SCAN-D4": 3.48, "B2GP-PLYP-D3(BJ)": 3.61}], "agreement": {"margin": 0.05, "all methods": {"on_each_member's_sign": {"agree": 3, "disagree": 0}, "on_each_pair's_order": {"agree": 2, "disagree": 0, "too_close_to_tell": 1}}, "PBE0-D3(BJ) against ωB97M-V": {"on_each_member's_sign": {"agree": 3, "disagree": 0}, "on_each_pair's_order": {"agree": 2, "disagree": 0, "too_close_to_tell": 1}, "mean_difference": 0.0767, "mean_absolute_difference_as_percent_of_the_mean_size": 3.2, "mean_absolute_difference_in_changes_between_members_as_percent_of_their_mean_size": 108.0}, "r²SCAN-D4 against ωB97M-V": {"on_each_member's_sign": {"agree": 3, "disagree": 0}, "on_each_pair's_order": {"agree": 2, "disagree": 0, "too_close_to_tell": 1}, "mean_difference": 0.0233, "mean_absolute_difference_as_percent_of_the_mean_size": 3.0, "mean_absolute_difference_in_changes_between_members_as_percent_of_their_mean_size": 120.0}, "B2GP-PLYP-D3(BJ) against ωB97M-V": {"on_each_member's_sign": {"agree": 3, "disagree": 0}, "on_each_pair's_order": {"agree": 2, "disagree": 0, "too_close_to_tell": 1}, "mean_difference": 0.0467, "mean_absolute_difference_as_percent_of_the_mean_size": 1.3, "mean_absolute_difference_in_changes_between_members_as_percent_of_their_mean_size": 36.0}, "CCSD(T) against ωB97M-V": {"on_each_member's_sign": {"agree": 2, "disagree": 0}, "on_each_pair's_order": {"agree": 1, "disagree": 0}, "mean_difference": -0.065, "mean_absolute_difference_as_percent_of_the_mean_size": 1.8, "mean_absolute_difference_in_changes_between_members_as_percent_of_their_mean_size": 28.0}}}, {"quantity": "the threshold at 0 K of dissociative ionisation, in eV", "methods_and_checks": ["A threshold is the least energy that an electron has to bring for the parts at rest, with no barrier or resonance calculated, and a negative one means that the step gives out energy. Single points in PySCF, in a triple-zeta basis with diffuse functions (quadruple zeta for CCSD(T)), on ωB97X-D3(BJ) structures, with a shared spin–orbit shift and, unless the value is vertical, zero-point energy. A member may never have been made. Each ion has the lowest form that any start reached. Other isomers weren't searched for, and may lie lower. The check that follows covers only the members that are marked as within it. On 16 measured thresholds of dissociative ionisation (of halomethanes, three hydrides and three carbonyls), ωB97M-V is off by a mean of 0.25 eV (2.1%), which passes the limit of 3% that was set beforehand, as do its trends."], "members": [{"member": "e⁻ + Zr(NH2)2 → Zr(NH2)⁺ + NH2 + 2 e⁻", "note": "The methods disagree on the spin of Zr(NH2)2: the triplet is lower in PBE0-D3(BJ) and r²SCAN-D4, by up to 0.05 eV. The relaxed Zr(NH2)2 is taken as the singlet in every method. In ωB97M-V, Zr(NH2)2 is a mixture of spins (⟨S²⟩ is 0.58, against 0.00 for a pure singlet), and no energy is corrected for that.", "ωB97M-V": 10.31, "PBE0-D3(BJ)": 10.21, "r²SCAN-D4": 10.15, "B2GP-PLYP-D3(BJ)": 10.27, "CCSD(T)": 10.43}, {"member": "e⁻ + Zr(NH2)2(NMe2) → Zr(NH2)(NMe2)⁺ + NH2 + 2 e⁻", "ωB97M-V": 10.15, "PBE0-D3(BJ)": 10.04, "r²SCAN-D4": 9.98, "B2GP-PLYP-D3(BJ)": 10.12, "CCSD(T)": 10.21}, {"member": "e⁻ + Zr(NH2)2(NMe2)2 → Zr(NH2)(NMe2)2⁺ + NH2 + 2 e⁻", "ωB97M-V": 9.62, "PBE0-D3(BJ)": 9.42, "r²SCAN-D4": 9.38, "B2GP-PLYP-D3(BJ)": 9.54}], "agreement": {"margin": 0.05, "all methods": {"on_each_member's_sign": {"agree": 3, "disagree": 0}, "on_each_pair's_order": {"agree": 3, "disagree": 0}}, "PBE0-D3(BJ) against ωB97M-V": {"on_each_member's_sign": {"agree": 3, "disagree": 0}, "on_each_pair's_order": {"agree": 3, "disagree": 0}, "mean_difference": -0.137, "mean_absolute_difference_as_percent_of_the_mean_size": 1.4, "mean_absolute_difference_in_changes_between_members_as_percent_of_their_mean_size": 14.5}, "r²SCAN-D4 against ωB97M-V": {"on_each_member's_sign": {"agree": 3, "disagree": 0}, "on_each_pair's_order": {"agree": 3, "disagree": 0}, "mean_difference": -0.19, "mean_absolute_difference_as_percent_of_the_mean_size": 1.9, "mean_absolute_difference_in_changes_between_members_as_percent_of_their_mean_size": 11.6}, "B2GP-PLYP-D3(BJ) against ωB97M-V": {"on_each_member's_sign": {"agree": 3, "disagree": 0}, "on_each_pair's_order": {"agree": 3, "disagree": 0}, "mean_difference": -0.05, "mean_absolute_difference_as_percent_of_the_mean_size": 0.5, "mean_absolute_difference_in_changes_between_members_as_percent_of_their_mean_size": 7.2}, "CCSD(T) against ωB97M-V": {"on_each_member's_sign": {"agree": 2, "disagree": 0}, "on_each_pair's_order": {"agree": 1, "disagree": 0}, "mean_difference": 0.09, "mean_absolute_difference_as_percent_of_the_mean_size": 0.9, "mean_absolute_difference_in_changes_between_members_as_percent_of_their_mean_size": 37.5}}}, {"quantity": "the threshold at 0 K of dissociative attachment, with the electron on what remains, in eV", "methods_and_checks": ["A threshold is the least energy that an electron has to bring for the parts at rest, with no barrier or resonance calculated, and a negative one means that the step gives out energy. Single points in PySCF, in a triple-zeta basis with diffuse functions (quadruple zeta for CCSD(T)), on ωB97X-D3(BJ) structures, with a shared spin–orbit shift and, unless the value is vertical, zero-point energy. A member may never have been made. Each ion has the lowest form that any start reached. Other isomers weren't searched for, and may lie lower. Thresholds of attachment aren't checked against measurements."], "members": [{"member": "e⁻ + Zr(NH2)2 → Zr(NH2)⁻ + NH2", "note": "The methods disagree on the spin of Zr(NH2)2: the triplet is lower in PBE0-D3(BJ) and r²SCAN-D4, by up to 0.05 eV. The relaxed Zr(NH2)2 is taken as the singlet in every method. In ωB97M-V, Zr(NH2)2 is a mixture of spins (⟨S²⟩ is 0.58, against 0.00 for a pure singlet), and no energy is corrected for that. Its own record has more doubts.", "ωB97M-V": 3.81, "PBE0-D3(BJ)": 3.75, "r²SCAN-D4": 3.7, "B2GP-PLYP-D3(BJ)": 3.87, "CCSD(T)": 3.75}, {"member": "e⁻ + Zr(NH2)2(NMe2) → Zr(NH2)(NMe2)⁻ + NH2", "note": "In the reference determinant of B2GP-PLYP-D3(BJ), Zr(NH2)(NMe2)⁻ is a mixture of spins (⟨S²⟩ is 0.98, against 0.75 for a pure doublet), which makes B2GP-PLYP-D3(BJ) less sure.", "ωB97M-V": 4.03, "PBE0-D3(BJ)": 4.01, "r²SCAN-D4": 4.0, "B2GP-PLYP-D3(BJ)": 4.11, "CCSD(T)": 3.95}, {"member": "e⁻ + Zr(NH2)2(NMe2)2 → Zr(NH2)(NMe2)2⁻ + NH2", "ωB97M-V": 4.2, "PBE0-D3(BJ)": 4.08, "r²SCAN-D4": 4.01, "B2GP-PLYP-D3(BJ)": 4.08}], "agreement": {"margin": 0.05, "all methods": {"on_each_member's_sign": {"agree": 3, "disagree": 0}, "on_each_pair's_order": {"agree": 2, "disagree": 0, "too_close_to_tell": 1}}, "PBE0-D3(BJ) against ωB97M-V": {"on_each_member's_sign": {"agree": 3, "disagree": 0}, "on_each_pair's_order": {"agree": 3, "disagree": 0}, "mean_difference": -0.0667, "mean_absolute_difference_as_percent_of_the_mean_size": 1.7, "mean_absolute_difference_in_changes_between_members_as_percent_of_their_mean_size": 25.6}, "r²SCAN-D4 against ωB97M-V": {"on_each_member's_sign": {"agree": 3, "disagree": 0}, "on_each_pair's_order": {"agree": 2, "disagree": 0, "too_close_to_tell": 1}, "mean_difference": -0.11, "mean_absolute_difference_as_percent_of_the_mean_size": 2.7, "mean_absolute_difference_in_changes_between_members_as_percent_of_their_mean_size": 41.0}, "B2GP-PLYP-D3(BJ) against ωB97M-V": {"on_each_member's_sign": {"agree": 3, "disagree": 0}, "on_each_pair's_order": {"agree": 2, "disagree": 0, "too_close_to_tell": 1}, "mean_difference": 0.00667, "mean_absolute_difference_as_percent_of_the_mean_size": 2.2, "mean_absolute_difference_in_changes_between_members_as_percent_of_their_mean_size": 51.3}, "CCSD(T) against ωB97M-V": {"on_each_member's_sign": {"agree": 2, "disagree": 0}, "on_each_pair's_order": {"agree": 1, "disagree": 0}, "mean_difference": -0.07, "mean_absolute_difference_as_percent_of_the_mean_size": 1.8, "mean_absolute_difference_in_changes_between_members_as_percent_of_their_mean_size": 9.1}}}]}